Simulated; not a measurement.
{"formula": "URuSi", "space_group": "Pnma", "property": "Bader charges", "method": {"name": "r²SCAN, with Bader's analysis of the density", "program": "our DFT code", "known_error": "In our tests on over 100 crystals, our DFT code's and VASP's mean charges of an element differed by 0.01 e in the median, and by about 0.3 e at most, in perchlorates, where our DFT code's match a calculation with all the electrons."}, "notes": ["A Bader charge is not an oxidation state: in a salt it's usually smaller, and in an alloy it also counts how the atoms share the space.", "Our own script averages the atoms' charges, and gives any maximum of the density on a bond between two like atoms of a non-metal or metalloid to those atoms.", "Electrons between the atoms, as in an electride, count as an atom's unless the density has a maximum there.", "The values leave out spin–orbit coupling.", "The remaining notes are on the crystal's structure and ground state.", "A partly filled 5f shell has several states in r²SCAN, and a calculation can end in one that is up to 0.1 eV per atom above the lowest, with another gap and another ranking of the magnetic orders. In our tests, r²SCAN's volumes for metals with moments on uranium ran from 4% too small to 7% too large.", "DFT can miss strong correlation in the 5f bands of uranium, so the real states at the Fermi level may be quite different.", "r²SCAN can give a metal moments that are too large, or that the real one lacks, and can choose the wrong order."], "caution": "The crystal's structure or ground state is in some doubt; see the notes after the results.", "values": {"mean_charges_e": {"U": 1.25, "Ru": -1.05, "Si": -0.21}, "mean_basin_volumes_Å3": {"U": 19.7, "Ru": 18.5, "Si": 14.8}}, "structure": {"cell": {"a": 7.232, "b": 4.32, "c": 6.79}, "sites": [["U", "4c", 0.0207, 0.25, 0.169], ["Ru", "4c", 0.362, 0.25, 0.9318], ["Si", "4c", 0.1976, 0.25, 0.6116]], "relaxed_in": "r²SCAN", "starting_structure": "a calculated one from the Materials Project"}, "ground_state": {"method": "r²SCAN", "program": "our DFT code", "energy_above_hull_meV_per_atom": null, "magnetic_order": "antiferromagnetic"}, "notes_on_the_results": {"notes": ["The remaining notes are on the crystal's structure and ground state.", "Learned potentials relaxed some other structures of this formula and put them higher, and DFT didn't calculate them, so one may still be lower.", "The ground state's moments on uranium are the spins alone, without the orbital moments that spin–orbit coupling brings. The real moments on uranium, and their order, may be quite different, and in many such metals they vanish.", "Its starting structure has U atoms only 2.90 Å apart, so it was also relaxed from the more open forms that r²SCAN gives UIrSi and URhSi. Its ground state, which is the lowest of the three, comes from one of those.", "Its structure is the one to which parallel spins relaxed, since relaxing its own order promised next to no gain. That leaves forces of up to 0.07 eV/Å."]}, "run_times": {"this_property": ["Our DFT code, r²SCAN single point with Bader charges (24 atoms, 216 k-points, spin-polarised): 5.8 min on 16 vCPUs (Intel Xeon)."]}}